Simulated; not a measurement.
{"formula": "Cs5AsSe4F2", "space_group": "Amm2", "property": "spin–orbit splittings at the band edges", "method": {"name": "r²SCAN with spin–orbit coupling", "program": "dft", "known_error": "In our tests on 11 semiconductors with no atom heavier than tellurium, r²SCAN's split-off energies were typically 5% under the measured ones (in Carrier and Wei, arXiv:cond-mat/0403409), while its gaps are usually too narrow, and its spin splittings have had only one test against measurement (Sakano et al., arXiv:1205.3005)."}, "notes": ["The bands, and so the gap, were made self-consistent with spin–orbit coupling, with no atom moved.", "Coordinates of k are in the reciprocal axes of the conventional cell.", "The remaining notes are on the crystal's structure and ground state.", "The gap in r²SCAN+rVV10 is typically 20 to 30% too narrow, by our tests."], "values": {"r²SCAN_gap_without_the_coupling_eV": 1.64, "r²SCAN_gap_with_the_coupling_eV": 1.62, "valence_top_at": "near k = (0.33, 1, 0)", "conduction_bottom_at": "zone-boundary point k = (0, 1, 0)", "valence_split_off_energy_eV": 0.17, "valence_spin_splitting_meV": 6, "valence_spin_splitting_coefficient_α_eV_Å": "under 0.05", "conduction_spin_splitting_meV": 0, "conduction_spin_splitting_coefficient_α_eV_Å": "under 0.05"}, "structure": {"cell": {"a": 9.119, "b": 12.535, "c": 7.984}, "sites": [["Cs", "2a", 0, 0, 0], ["Cs", "8f", 0.2207, 0.2029, 0.3727], ["As", "2b", 0.5, 0, 0.879], ["Se", "4c", 0.2921, 0, 0.7094], ["Se", "4e", 0.5, 0.1462, 0.0558], ["F", "4d", 0, 0.2136, 0.11]], "relaxed_in": "r²SCAN+rVV10", "starting_structure": "a calculated one from the Alexandria database"}, "ground_state": {"method": "r²SCAN+rVV10", "program": "dft", "energy_above_hull_meV_per_atom": 87, "magnetic_order": "none"}, "notes_on_the_results": {"notes": ["Without the coupling, the valence edge at the zone-boundary point k = (0.5, 1, 0) has three levels within 272 meV. With it, the second pair of levels there lies 202 meV lower than the first, and the third 351 meV lower. That fits one threefold level which the crystal field has split, with a split-off energy of 174 meV, though the levels' orbitals weren't examined.", "Without the coupling, the conduction edge isn't a threefold level that lies clear of the other bands, so it gets no split-off energy.", "Spins at the valence edge: the band's two branches lie 6.3 meV apart. The edge lies 0.115 Å⁻¹ from the zone-boundary point k = (0.5, 1, 0), where time reversal makes them meet, and 2.6 meV higher than the band there. Near that point they have no splitting that is linear in k, or one with a coefficient under 0.05 eV Å. The fit gives about 0.032, which is too small to be resolved here.", "Spins at the conduction edge: the band's two branches lie within 1 meV of each other. Near the zone-boundary point k = (0, 1, 0) they have no splitting that is linear in k, or one with a coefficient under 0.05 eV Å. The fit gives about 0.010, which is too small to be resolved here."]}, "run_times": {"this_property": ["r²SCAN single point, 2 runs (12 atoms): 23 s (3×3×3 k-mesh) and 48 s (96 k-points) on 4 vCPUs (Intel Xeon).", "r²SCAN single point with band energies, 2 runs (12 atoms, 3×3×3 k-mesh): 25 s (bands at 8 k-points) and 49 s (bands at 33 k-points) on 4 vCPUs (Intel Xeon).", "r²SCAN+SOC single point with band energies (12 atoms, 3×3×3 k-mesh, with a search for the band edges over many further k-points): 2.1 min on 16 vCPUs (Intel Xeon).", "Together these used 43 vCPU-minutes."]}}